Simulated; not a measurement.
{"formula": "BaGa2", "space_group": "P6/mmm", "property": "phonon-limited electrical resistivity", "method": {"name": "Harmonic phonons and their coupling to the electrons by linear response in r²SCAN, without spin–orbit coupling, and then the Boltzmann equation, whose result our own script scales to the converged plasma energy", "program": "dft", "known_error": "In our tests it gave 0.35 to 1.6 times the measured resistivities of 37 compounds, and typically 0.85 times."}, "notes": ["The mesh of phonons stands for a supercell 13 Å wide. The electrons' smearing of 0.4 eV, with which the phonons were calculated, can hide a weak charge-density wave. For the sums over the Fermi surface, the phonons and their coupling were interpolated onto a much denser mesh.", "The resistivity that is given without an axis is the inverse of the conductivity's mean over directions, the mean free path is a mean too, and the plasma energy a root mean square.", "In our tests on 20 superconductors, λ in r²SCAN was typically 1.5 times the value inferred from experiment."], "caution": "Some of these results are doubtful; see the notes after them.", "values": {"resistivity_300K_microohm_cm": 83, "resistivity_by_axis_300K_microohm_cm": {"a": 64, "c": 210}, "resistivity_rise_300K_percent_per_K": 0.35, "resistivity_77K_microohm_cm": 16, "resistivity_of_8nm_wire_along_best_of_three_axes_300K_microohm_cm": 82, "current_weighted_mean_free_path_300K_nm": 3.8, "drude_lifetime_300K_fs": 6.9, "electronic_thermal_conductivity_by_wiedemann_franz_300K_W_per_m_K": 8.9, "plasma_energy_eV": 2.9, "plasma_energy_by_axis_eV": {"a": 3.4, "c": 1.7}, "root_mean_square_fermi_speed_1e6_m_per_s": 0.39, "states_of_both_spins_at_fermi_level_per_eV_per_atom": 0.62, "electron_phonon_coupling_lambda": 0.5, "transport_electron_phonon_coupling": 0.63, "phonon_energy_below_which_half_of_the_transport_coupling_lies_meV": 11, "phonon_energy_below_which_half_of_the_resistivity_at_77K_lies_meV": 9.6}, "structure": {"cell": {"a": 4.411, "c": 5.14}, "sites": [["Ba", "1a", 0, 0, 0], ["Ga", "2d", "1/3", "2/3", 0.5]], "relaxed_in": "r²SCAN", "starting_structure": "a calculated one from the Materials Project"}, "ground_state": {"method": "r²SCAN", "program": "dft", "energy_above_hull_meV_per_atom": 0, "magnetic_order": "none"}, "notes_on_the_results": {"notes": ["In μΩ cm, the resistivity is 1207 times the transport coupling, λ_tr, over the square of the plasma energy in eV, times 0.98 for how fully 300 K excites the phonons, and times 0.95 for the rest: the current favours the states that scatter least, and the bands change within kT of the Fermi level. The rise with temperature and the value at 77 K are by Ziman's formula, which at 77 K lay 10 to 80% above the full Boltzmann equation in our tests.", "The wire is a square one along a, the best of three directions at right angles, whose walls scatter every electron diffusely. Wires in other directions may differ: in our two tests on cubic metals, they gave up to 7% more in NiAl, and about twice as much in ReO₃.", "The mean free path isn't scaled to the converged plasma energy, and its convergence with the mesh for the Fermi surface wasn't checked. With an eighth of the points on the mesh for the Fermi surface, the resistivity comes out 2% higher, and changes by up to 3% along single directions, and the wire's differs by 2%. The full mesh's density of states is within 3% of the converged one. The phonons' own mesh wasn't refined. The phonons were calculated directly at none of the wavevectors that would double the primitive cell, so an instability there could be missed.", "The remaining notes are on the crystal's structure and ground state.", "Learned potentials relaxed some other structures of this formula and put them higher, and DFT didn't calculate them, so one may still be lower."]}, "run_times": {"this_property": ["r²SCAN single point (3 atoms, 5×5×5 k-mesh): 6 s on 4 vCPUs (Intel Xeon).", "r²SCAN relaxation (3 atoms, 648 k-points, 4 steps): 12 s on 4 vCPUs (Intel Xeon).", "r²SCAN relaxation (3 atoms, 2,925 k-points, 4 steps): 12 s on 16 vCPUs (Intel Xeon).", "r²SCAN DFPT electron–phonon coupling with its ground state, Boltzmann resistivity and Eliashberg equations (3 atoms, 9×9×9 k-mesh, 3×3×3 q-mesh, 22×22×22 fine k- and q-mesh): 4.5 min on 16 vCPUs (AMD EPYC).", "Together these used 76 vCPU-minutes."]}}